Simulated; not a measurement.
{"material": "GaN with Ca on 12.5% of the cation sites and Zr on 12.5% of the cation sites, stress-free", "series": ["GaN with 6 X on cation sites and 6 Zr on cation sites, in a cell of 48 formula units, stress-free: the element X changes", "GaN with 6 Ca on cation sites and 6 X on cation sites, in a cell of 48 formula units, stress-free: the element X changes", "GaN with n Ca on cation sites and n Zr on cation sites, in a cell of 48 formula units, stress-free: the number n changes"], "method": "Plane-wave PAW DFT in our DFT code, with static nuclei, in a neutral periodic cell of 48 formula units, Ga36Ca6Zr6N48. Structures were searched with the learned potential PET-MAD, which also proposed the steps, and relaxed on r²SCAN+rVV10's forces at the k-point (¼, ¼, ¼). Values in r²SCAN, PBEsol and LDA are each relaxed again in that functional, on its own lattice, and HSE06's are single points on the r²SCAN+rVV10 structures. Energies, gaps and charges are taken on four k-points that include Γ, after a search for lower electronic states, which also tries spin in the main method, and in the others if the gap is narrow. A gap is between the last filled and the first empty level there, a defect's included. The smooth cutoff is centred at 570 eV, or 510 eV in HSE06. The cell's size and c/a are free, and it keeps its hexagonal or cubic shape. The cations are in one fixed quasi-random arrangement. Coordinations are Hoppe's effective ones, with their weighted bond lengths. The layered structure is the wurtzite's own cell, relaxed with each column's mean buckling held at zero, so it needn't be a minimum. Rock salt and zinc blende have a quasi-random arrangement of their own. Two cells' levels are lined up by the mean electrostatic potential at their N atoms. There is no vibrational, surface or interface energy.", "known_errors": ["The checks against measurements give mean differences, for r²SCAN+rVV10 unless another method is named. Our marks were set beforehand. A value's is in brackets, and changes between compositions or stresses have to be within 50% of their size, with 80% going the right way.", "The lattice constant a, against AlScN and GaScN films: 0.8% off on 13 values (mark 1%); the changes are 31% off; 9 of 9 go the right way. This met our marks.", "The ratio c/a, against AlScN, AlBN, GaScN and ZnMgO films: 0.9% off on 20 values (mark 1.5%); the changes are 33% off; 12 of 12 go the right way. This met our marks.", "The HSE06 gap, against AlScN, AlBN, AlYN and ZnMgO films: 12% off on 13 values (mark 10%); the changes are 39% off; 7 of 8 go the right way. This missed our marks.", "The dopant's share past which rock salt is lower than wurtzite, against where it first appears in films: 33% off on 4 values (mark 25%). This missed our marks. It's 49% against 35 to 40% in AlScN, 37% against 58% in ZnMgO, and 19% against 30% in AlCrN.", "Other dopants weren't checked, nor the effects of vacancies or strain.", "VASP's r²SCAN+rVV10 differs by 1% on 7 energies (of 339 meV per formula unit on average).", "In undoped crystals, on 33 energies (of 350 meV per formula unit on average), the differences from the RPA are 3% for r²SCAN+rVV10, 5% for r²SCAN, 9% for PBEsol, 6% for LDA and 4% for HSE06.", "A doped cell's stress-free phases are searched twice, the second time harder. So a lower form may remain.", "Another quasi-random arrangement of the dopants changed 36 energies between phases by 5% on average, and 27 meV per formula unit at most."], "doubts": ["Some of these results are doubtful; see the notes after them."], "energy_over_the_wurtzite_phase_meV_per_formula_unit": {"layered hexagonal (held flat)": {"r²SCAN+rVV10": 277.1, "r²SCAN": 286.6, "PBEsol": 254.8, "LDA": 259.5, "HSE06": 283.9, "methods_agree_on_the_sign": "yes"}, "rock salt": {"r²SCAN+rVV10": 463.2, "HSE06": 515.9, "methods_agree_on_the_sign": "yes among these, but there is no value in r²SCAN, PBEsol and LDA"}, "zinc blende": {"r²SCAN+rVV10": 40.3, "r²SCAN": 40.3, "PBEsol": 35.6, "LDA": 35.8, "HSE06": 44.6, "methods_agree_on_the_sign": "yes"}}, "lowest_of_these": {"r²SCAN+rVV10": "wurtzite", "r²SCAN": "wurtzite", "PBEsol": "wurtzite", "LDA": "wurtzite", "HSE06": "wurtzite"}, "changes": {"from": "GaN, stress-free", "the layered hexagonal (held flat) phase's energy over the wurtzite phase's, in meV per formula unit": {"r²SCAN+rVV10": -213.1, "r²SCAN": -208.8, "PBEsol": -213.3, "LDA": -227.5, "HSE06": -205.8, "methods_agree_on_the_sign": "yes"}, "the rock salt phase's energy over the wurtzite phase's, in meV per formula unit": {"r²SCAN+rVV10": -428.1, "HSE06": -439.2, "methods_agree_on_the_sign": "yes among these, but there is no value in r²SCAN, PBEsol and LDA"}, "the zinc blende phase's energy over the wurtzite phase's, in meV per formula unit": {"r²SCAN+rVV10": 26.6, "r²SCAN": 26.3, "PBEsol": 24.0, "LDA": 25.0, "HSE06": 25.7, "methods_agree_on_the_sign": "yes"}, "the wurtzite phase's gap, in eV": {"r²SCAN+rVV10": -0.78, "r²SCAN": -0.77, "PBEsol": -0.69, "LDA": -0.77, "HSE06": -0.86, "methods_agree_on_the_sign": "yes"}, "the wurtzite phase's last filled and first empty levels, in eV": {"HSE06": [0.36, -0.51]}}, "phases": {"wurtzite": {"search": "PET-MAD relaxed 51 starts, of which 51 kept this phase, and r²SCAN+rVV10 refined 2.", "r²SCAN+rVV10": {"a_A": 3.316, "c_A": 5.248, "c_over_a": 1.583, "mean_u": 0.3848, "least_and_most_buckling_of_a_column_A": [0.3, 0.74], "volume_per_cation_site_A3": 24.99, "by_element": {"Ga": {"coordination": 3.9, "bond_A": 1.958, "bader_charge_e": 1.64}, "Zr": {"coordination": 4.0, "bond_A": 2.07, "bader_charge_e": 2.29}, "Ca": {"coordination": 4.0, "bond_A": 2.276, "bader_charge_e": 1.45}, "N": {"coordination": 3.7, "bond_A": 1.983, "bader_charge_e": -1.69}}}, "r²SCAN": {"a_A": 3.323, "c_A": 5.263}, "PBEsol": {"a_A": 3.317, "c_A": 5.252}, "LDA": {"a_A": 3.287, "c_A": 5.202}, "gap_eV": {"r²SCAN+rVV10": 1.59, "r²SCAN": 1.59, "PBEsol": 1.2, "LDA": 1.36, "HSE06": 2.4}}, "layered hexagonal (held flat)": {"r²SCAN+rVV10": {"a_A": 3.448, "c_A": 4.696, "c_over_a": 1.362, "mean_u": 0.5, "least_and_most_buckling_of_a_column_A": [0.0, 0.0], "volume_per_cation_site_A3": 24.17, "by_element": {"Ga": {"coordination": 3.7, "bond_A": 1.974, "bader_charge_e": 1.66}, "Zr": {"coordination": 4.5, "bond_A": 2.114, "bader_charge_e": 2.32}, "Ca": {"coordination": 4.7, "bond_A": 2.283, "bader_charge_e": 1.43}, "N": {"coordination": 3.6, "bond_A": 2.01, "bader_charge_e": -1.71}}}, "r²SCAN": {"a_A": 3.45, "c_A": 4.73}, "PBEsol": {"a_A": 3.453, "c_A": 4.687}, "LDA": {"a_A": 3.423, "c_A": 4.639}, "gap_eV": {"r²SCAN+rVV10": 1.52, "r²SCAN": 1.52, "PBEsol": 1.11, "LDA": 1.28, "HSE06": 2.31}, "last_filled_and_first_empty_levels'_shifts_from_the_wurtzite_phase_eV": {"HSE06": [0.1, 0.01]}}, "rock salt": {"search": "PET-MAD relaxed 51 starts, of which 37 kept this phase, and r²SCAN+rVV10 refined 2.", "r²SCAN+rVV10": {"a_A": 4.457, "volume_per_cation_site_A3": 22.14, "by_element": {"Ga": {"coordination": 4.3, "bond_A": 2.027, "bader_charge_e": 1.64}, "Zr": {"coordination": 5.3, "bond_A": 2.186, "bader_charge_e": 2.36}, "Ca": {"coordination": 5.7, "bond_A": 2.428, "bader_charge_e": 1.47}, "N": {"coordination": 4.1, "bond_A": 2.058, "bader_charge_e": -1.71}}}, "gap_eV": {"r²SCAN+rVV10": 2.17, "HSE06": 2.91}, "last_filled_and_first_empty_levels'_shifts_from_the_wurtzite_phase_eV": {"HSE06": [-0.32, 0.19]}}, "zinc blende": {"search": "PET-MAD relaxed 51 starts, of which 51 kept this phase, and r²SCAN+rVV10 refined 2.", "r²SCAN+rVV10": {"a_A": 4.642, "volume_per_cation_site_A3": 25.01, "by_element": {"Ga": {"coordination": 3.9, "bond_A": 1.962, "bader_charge_e": 1.62}, "Zr": {"coordination": 4.0, "bond_A": 2.06, "bader_charge_e": 2.26}, "Ca": {"coordination": 4.0, "bond_A": 2.267, "bader_charge_e": 1.44}, "N": {"coordination": 3.7, "bond_A": 1.986, "bader_charge_e": -1.68}}}, "r²SCAN": {"a_A": 4.653}, "PBEsol": {"a_A": 4.645}, "LDA": {"a_A": 4.602}, "gap_eV": {"r²SCAN+rVV10": 1.69, "r²SCAN": 1.69, "PBEsol": 1.28, "LDA": 1.44, "HSE06": 2.54}, "last_filled_and_first_empty_levels'_shifts_from_the_wurtzite_phase_eV": {"HSE06": [-0.24, -0.1]}}}, "r²SCAN+rVV10_structure_of_the_wurtzite_phase": {"cell_A": [[9.948, 0.0, 0.0], [0.0, 11.488, 0.0], [0.0, 0.0, 10.496]], "fractional_positions": {"Ga": "0.9965 0.0017 0.9977; 0.1601 0.2532 0.0010; 0.0008 0.1620 0.2515; 0.1592 0.4094 0.2505; 0.9957 0.9994 0.5035; 0.1525 0.2550 0.5029; 0.9946 0.1684 0.7489; 0.1545 0.4156 0.7489; 0.9982 0.4979 0.9956; 0.9989 0.6704 0.2587; 0.1584 0.9249 0.2607; 0.9926 0.5003 0.5074; 0.1532 0.7540 0.5077; 0.9897 0.6643 0.7441; 0.1608 0.9157 0.7450; 0.3287 0.1742 0.2625; 0.5046 0.4088 0.2613; 0.5099 0.2485 0.5028; 0.3269 0.4936 0.0117; 0.5059 0.7444 0.9970; 0.5086 0.9272 0.2606; 0.5143 0.7519 0.5031; 0.5033 0.9054 0.7463; 0.8366 0.2479 0.9946; 0.6707 0.1582 0.2590; 0.6745 0.9956 0.5074; 0.8345 0.2441 0.5054; 0.6734 0.1649 0.7426; 0.8370 0.4145 0.7506; 0.6700 0.5016 0.9962; 0.8344 0.7505 0.9945; 0.8364 0.9246 0.2554; 0.6792 0.5011 0.5087; 0.8374 0.7543 0.5042; 0.6803 0.6694 0.7477; 0.8424 0.9153 0.7488", "Zr": "0.1480 0.7516 0.9950; 0.5036 0.2597 0.0061; 0.3307 0.6717 0.2354; 0.3252 0.4936 0.4857; 0.8388 0.4107 0.2465; 0.6736 0.6726 0.2465", "Ca": "0.3334 0.0007 0.0022; 0.3355 0.0000 0.4848; 0.3258 0.1621 0.7358; 0.5037 0.4185 0.7417; 0.3359 0.6740 0.7528; 0.6711 0.9966 0.9831", "N": "0.9994 0.0029 0.1877; 0.1592 0.2497 0.1907; 0.9966 0.1636 0.4378; 0.1413 0.4158 0.4332; 0.9994 0.0061 0.6891; 0.1357 0.2622 0.6838; 0.9988 0.1671 0.9396; 0.1623 0.4193 0.9430; 0.0073 0.5078 0.1862; 0.1533 0.7593 0.1954; 0.9946 0.6619 0.4425; 0.1383 0.9059 0.4384; 0.9950 0.5013 0.6927; 0.1397 0.7544 0.6910; 0.9839 0.6546 0.9338; 0.1465 0.9144 0.9335; 0.3327 0.0044 0.2299; 0.5057 0.2470 0.2080; 0.3287 0.2050 0.4435; 0.5194 0.4190 0.4466; 0.3331 0.9689 0.6993; 0.5213 0.2374 0.6790; 0.3294 0.1937 0.9530; 0.4979 0.4337 0.9622; 0.3326 0.4870 0.2107; 0.5043 0.7619 0.1899; 0.3314 0.6766 0.4386; 0.5306 0.9040 0.4386; 0.3049 0.4911 0.6705; 0.5294 0.7475 0.6807; 0.3298 0.6609 0.9897; 0.4974 0.8885 0.9267; 0.6713 0.0007 0.2020; 0.8340 0.2398 0.1870; 0.6732 0.1624 0.4430; 0.8348 0.4118 0.4425; 0.6756 0.9967 0.6967; 0.8347 0.2515 0.6902; 0.6733 0.1885 0.9277; 0.8346 0.4150 0.9467; 0.6636 0.4968 0.1906; 0.8456 0.7577 0.1874; 0.6782 0.6621 0.4399; 0.8362 0.9157 0.4425; 0.6956 0.5118 0.6888; 0.8367 0.7538 0.6883; 0.6723 0.6632 0.9460; 0.8577 0.9026 0.9317"}}, "notes_on_the_results": {"doubts": ["In r²SCAN, the rock salt phase distorted past our own limit of 0.40 Å rms. It ended 0.45 Å rms from that lattice's sites.", "In PBEsol, the rock salt phase distorted past our own limit of 0.40 Å rms. It ended 0.41 Å rms from that lattice's sites.", "In LDA, the rock salt phase distorted past our own limit of 0.40 Å rms. It ended 0.41 Å rms from that lattice's sites.", "In the r²SCAN+rVV10 relaxation's own k-point and electronic state, the zinc blende phase lies at 38.0 meV per formula unit, and not 40.3."]}, "run_times": ["one phase's search with PET-MAD, and its r²SCAN+rVV10 relaxations in our DFT code, 6 runs (96 atoms): 152 to 280 s each on 8 vCPUs (AMD EPYC).", "one route's r²SCAN+rVV10 relaxations and elastic bands in our DFT code, with starts and steps from PET-MAD (96 atoms): 678 s on 8 vCPUs (AMD EPYC).", "r²SCAN+rVV10 single points in our DFT code, with a search for lower electronic states and Bader charges (96 atoms): 683 s on 16 vCPUs (AMD EPYC).", "the phases, bands and saddle relaxed again in r²SCAN, in our DFT code, with steps from PET-MAD (96 atoms): 479 s on 8 vCPUs (AMD EPYC).", "r²SCAN single points in our DFT code, with a search for lower electronic states (96 atoms): 184 s on 16 vCPUs (AMD EPYC).", "the phases, bands and saddle relaxed again in PBEsol, in our DFT code, with steps from PET-MAD (96 atoms): 560 s on 8 vCPUs (AMD EPYC).", "PBEsol single points in our DFT code, with a search for lower electronic states (96 atoms): 67 s on 16 vCPUs (AMD EPYC).", "the phases, bands and saddle relaxed again in LDA, in our DFT code, with steps from PET-MAD (96 atoms): 718 s on 8 vCPUs (AMD EPYC).", "LDA single points in our DFT code, with a search for lower electronic states (96 atoms): 57 s on 16 vCPUs (AMD EPYC).", "HSE06 single points in our DFT code, with a search for lower electronic states (96 atoms): 48 s on one H200."]}